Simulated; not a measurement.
{"formula": "MnFeGa12", "space_group": "Pm", "property": "electric field gradients and quadrupole couplings", "method": {"name": "r²SCAN", "program": "dft", "known_error": "In our tests on 74 crystals, none a known magnet or with a U, 83 quadrupole couplings lay typically 10% from the measured ones, but small ones can be far off, and in four salts with nearly degenerate d orbitals Fe's Mössbauer splittings were mostly 1.6 to 3 times too large."}, "notes": ["The gradients are for atoms at rest. Vzz is the tensor's principal value of largest size. A coupling is the size of eQVzz/h, for the isotope's tabulated quadrupole moment Q (Stone, IAEA, INDC(NDS)-0833, 2021). A site's number counts its element's sites in the structure's order.", "The gradients are those of the magnetic state, whose order, uneven filling of the orbitals or slight distortion can give a site a gradient or an asymmetry that the structure's symmetry forbids. Where it makes a site's atoms differ, the largest is given. An NQR line leaves out the hyperfine field of that order, which would split it.", "The remaining notes are on the crystal's structure and ground state.", "r²SCAN puts the magnetic metals Cr, Fe and Co too low in energy beside many of their compounds, so one that has been made can seem unstable, most of all where that element is among its competing phases.", "r²SCAN can give a metal moments that are too large, or that the real one lacks, and can choose the wrong order."], "caution": "Some of these results are doubtful; see the notes after them.", "values": {"sites": {"Mn": {"Vzz_1e21_V_per_m2": 3.16, "asymmetry": 0.18, "isotope": "55Mn", "quadrupole_coupling_size_MHz": 25.2, "highest_NQR_line_MHz": 7.51}, "Fe": {"Vzz_1e21_V_per_m2": 3.45, "asymmetry": 0.69}, "Ga1": {"Vzz_1e21_V_per_m2": -8.32, "asymmetry": 0.83, "Vzz_axis": "at 16° to its shortest bond (to Mn)", "isotope": "69Ga", "quadrupole_coupling_size_MHz": 34.4, "highest_NQR_line_MHz": 19.1}, "Ga2": {"Vzz_1e21_V_per_m2": -15.4, "asymmetry": 0.58, "Vzz_axis": "along a (towards a neighbouring Mn)", "isotope": "69Ga", "quadrupole_coupling_size_MHz": 63.6, "highest_NQR_line_MHz": 33.5}, "Ga3": {"Vzz_1e21_V_per_m2": -14.2, "asymmetry": 0.58, "Vzz_axis": "along a (towards a neighbouring Fe)", "isotope": "69Ga", "quadrupole_coupling_size_MHz": 58.8, "highest_NQR_line_MHz": 31.0}, "Ga4": {"Vzz_1e21_V_per_m2": -9.97, "asymmetry": 0.43, "Vzz_axis": "at 15° to its shortest bond (to Fe)", "isotope": "69Ga", "quadrupole_coupling_size_MHz": 41.2, "highest_NQR_line_MHz": 21.2}, "Ga5": {"Vzz_1e21_V_per_m2": 7.34, "asymmetry": 0.76, "Vzz_axis": "at 87° to its shortest bond (to Mn)", "isotope": "69Ga", "quadrupole_coupling_size_MHz": 30.4, "highest_NQR_line_MHz": 16.6}, "Ga6": {"Vzz_1e21_V_per_m2": -7.31, "asymmetry": 0.35, "Vzz_axis": "towards a neighbouring Fe", "isotope": "69Ga", "quadrupole_coupling_size_MHz": 30.2, "highest_NQR_line_MHz": 15.4}, "Ga7": {"Vzz_1e21_V_per_m2": -7.65, "asymmetry": 0.33, "Vzz_axis": "towards a neighbouring Mn", "isotope": "69Ga", "quadrupole_coupling_size_MHz": 31.6, "highest_NQR_line_MHz": 16.1}, "Ga8": {"Vzz_1e21_V_per_m2": 8.51, "asymmetry": 0.59, "Vzz_axis": "at 84° to its shortest bond (to Fe)", "isotope": "69Ga", "quadrupole_coupling_size_MHz": 35.2, "highest_NQR_line_MHz": 18.6}}}, "structure": {"cell": {"a": 4.877, "b": 8.389, "c": 6.044, "beta": 105.34}, "sites": [["Mn", "1a", 0, 0, 0], ["Fe", "1b", 0.0699, 0.5, 0.2251], ["Ga", "1a", 0.2716, 0, 0.4276], ["Ga", "1a", 0.5035, 0, 0.0058], ["Ga", "1b", 0.5647, 0.5, 0.2219], ["Ga", "1b", 0.7796, 0.5, 0.8183], ["Ga", "2c", 0.1966, 0.2806, 0.9718], ["Ga", "2c", 0.3113, 0.3421, 0.5793], ["Ga", "2c", 0.7592, 0.1602, 0.6393], ["Ga", "2c", 0.869, 0.226, 0.251]], "relaxed_in": "r²SCAN", "starting_structure": "a guess, made by putting other elements into another crystal's structure, and relaxing or resizing it with learned potentials"}, "ground_state": {"method": "r²SCAN", "program": "dft", "energy_above_hull_meV_per_atom": 96, "magnetic_order": "antiferromagnetic"}, "notes_on_the_results": {"notes": ["By Löwdin's projections, Ga2's p orbital along the axis of Vzz holds 0.86 electrons, and the two across it 0.57 each on average; Ga3's p orbital along the axis of Vzz holds 0.84 electrons, and the two across it 0.58 each on average; Ga4's p orbital along the axis of Vzz holds 0.72 electrons, and the two across it 0.53 each on average. These counts move charge from anions to cations, so they compare only between sites with like neighbours, and to about 0.03 electron. In our tests such counts followed large changes of a gradient, but not always those of about 10%.", "At Mn and Fe, a coarser mesh of k-points may change the gradient by up to a quarter, or by 0.04 × 10²¹ V/m² where it is small.", "Where the asymmetry is near 1, Vzz's sign and axis say little.", "The remaining notes are on the crystal's structure and ground state.", "The crystal's relaxation began in space group Amm2 with 14 atoms in the primitive cell, and didn't keep that symmetry."]}, "run_times": {"this_property": ["r²SCAN single point with electric field gradients, 2 runs (28 atoms, spin-polarised): 2.3 min (126 k-points) and 3.6 min (216 k-points) on 16 vCPUs (Intel Xeon).", "r²SCAN single point (28 atoms, 200 k-points, spin-polarised): 4.1 min on 16 vCPUs (Intel Xeon).", "Together these used 2.7 vCPU-hours."]}}